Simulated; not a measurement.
{"formula": "BaNiSnGe2", "space_group": "I4mm", "property": "relaxed structure and formation energy", "method": {"name": "r²SCAN", "program": "dft", "known_error": "On alloys and other crystals with few anions or none in our tests, it missed measured formation enthalpies by 0.05 eV per atom and volumes by 1.5% on average. Its competing phases and elements may have used any of our builds. Put on one zero, their energies agreed within 0.13 meV per atom in nine of ten, but about one magnetic run in fifty ended in another state."}, "notes": ["A learned potential took the relaxation's first steps, and DFT finished it. No distortion of lower symmetry was looked for, except any that an order of spins or orbitals brings, so the crystal may be unstable against one.", "The values with spin–orbit coupling rest on a further run, with no atom moved. All the others leave it out.", "The hull is built from a list of measured and predicted phases of these elements, in the same method. Most of those were relaxed by a learned potential and then loosely by DFT, which in a few left the potential's cell as it was.", "In our tests the cohesive energies of 22 transition metals missed by 0.4 eV per atom on average, and a compound carries its elements' errors in proportion.", "The states at the Fermi level are averaged over about 0.1 eV.", "Our list of phases has no other structure of this formula, so none was compared.", "r²SCAN puts grey tin, the reference for Sn, about 0.1 eV per atom too far below white tin, the metal (against the real difference in Mehl et al., arXiv:2010.07168). So a metal's formation energy can be about 0.1 eV too high for each Sn atom, as our fit to measured intermetallics also finds, with a wide scatter. That changes its energy above the hull only where elemental Sn is a competing phase."], "values": {"formation_energy_eV_per_atom": -0.427, "energy_above_hull_meV_per_atom": 76, "cohesive_energy_eV_per_atom": 3.97, "band_gap_eV": 0.0, "states_at_fermi_level_per_eV_per_atom": 0.39, "unenhanced_sommerfeld_coefficient_mJ_per_K2_per_mol_of_atoms": 0.92, "density_g_per_cm3": 6.91, "volume_Å3_per_atom": 22.11, "magnetic_order": "none", "formation_energy_with_spin_orbit_eV_per_atom": -0.428, "band_gap_with_spin_orbit_eV": 0.0, "states_at_fermi_level_with_spin_orbit_per_eV_per_atom": 0.39, "dimensions_of_bonding": 3, "is_polar": true, "nearest_neighbours_Å": {"Ni–Ge": 2.46, "Ni–Sn": 2.64, "Ba–Ge": 3.41}, "neighbours": {"Ba": "8 Ge (4 at 3.41 and 4 at 3.54 Å), 4 Sn at 3.41 Å and 5 Ni (1 at 3.54 and 4 at 3.66 Å)", "Ni": "4 Ge at 2.46 Å, 1 Sn at 2.64 Å and 5 Ba (1 at 3.54 and 4 at 3.66 Å)", "Sn": "1 Ni at 2.64 Å, 4 Ge at 2.86 Å and 4 Ba at 3.41 Å", "Ge": "2 Ni at 2.46 Å (139° apart), 2 Sn at 2.86 Å, 4 Ge at 3.26 Å and 4 Ba (2 at 3.41 and 2 at 3.54 Å)"}, "lowest_mixture_of_other_formulas": [{"formula": "NiGe", "space_group": "Pnma", "share_of_atoms": 0.4, "formation_energy_eV_per_atom": -0.263, "structure_is_from": "the Materials Project"}, {"formula": "BaGe2", "space_group": "Pnma", "share_of_atoms": 0.3, "formation_energy_eV_per_atom": -0.631, "structure_is_from": "the Materials Project"}, {"formula": "BaSn2", "space_group": "P-3m1", "share_of_atoms": 0.3, "formation_energy_eV_per_atom": -0.696, "structure_is_from": "the Materials Project"}], "energy_above_that_mixture_meV_per_atom": 76}, "structure": {"cell": {"a": 4.617, "c": 10.374}, "sites": [["Ba", "2a", 0, 0, 0], ["Ni", "2a", 0, 0, 0.3415], ["Sn", "2a", 0, 0, 0.5956], ["Ge", "4b", 0, 0.5, 0.2585]], "relaxed_in": "r²SCAN", "before_relaxation": {"source": "a calculated one from the Open Quantum Materials Database", "space_group": "I4mm", "cell": {"a": 4.647, "c": 10.454}, "sites": [["Ba", "2a", 0, 0, 0], ["Ni", "2a", 0, 0, 0.3398], ["Sn", "2a", 0, 0, 0.5926], ["Ge", "4b", 0, 0.5, 0.2572]]}}, "notes_on_the_results": {"notes": ["The formation energy is relative to bcc Ba, ferromagnetic fcc Ni, grey Sn and diamond Ge.", "No lower state came from starting with parallel or opposed spins."]}, "run_times": {"relaxation_and_ground_state": ["The learned potential PET-OMat, first guess at the structure, which DFT may not use (5 atoms): 10 s on 4 vCPUs (AMD EPYC).", "r²SCAN single point, 8 runs: from 7 s (5 atoms, 288 k-points, light settings) to 23 s (10 atoms, 144 k-points, spin-polarised, light settings) on 4 vCPUs (AMD EPYC), summing to 1.8 min.", "r²SCAN single point (10 atoms, 144 k-points, spin-polarised, light settings): 10 s on 16 vCPUs (AMD EPYC).", "r²SCAN relaxation (5 atoms, 400 k-points, 7 steps): 31 s on 4 vCPUs (AMD EPYC).", "r²SCAN single point with band energies (5 atoms, 400 k-points, bands at 199 k-points): 24 s on 4 vCPUs (AMD EPYC).", "r²SCAN single point with density of states (5 atoms, 243 k-points, 1,944-point k-mesh for the density of states): 19 s on 4 vCPUs (AMD EPYC).", "r²SCAN+SOC single point with density of states (5 atoms, 243 k-points, 1,944-point k-mesh for the density of states): 21 s on 16 vCPUs (AMD EPYC).", "Together these used 21 vCPU-minutes."]}}